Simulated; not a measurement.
{"formula": "Cs3PrSm2Se6", "space_group": "C2/m", "property": "band gap", "method": {"name": "HSE06, without phonons or spin–orbit coupling", "program": "our DFT code", "known_error": "In our tests on six semiconductors with 4f electrons in the core, HSE06's gap was narrower than the measured one, mostly an edge of absorption, by 0.35 eV on average and by up to 0.6."}, "notes": ["HSE06's band edges were sought on its k-mesh, at points where the ground state's bands lie at or near their edges, and where its own levels pointed to a narrower gap. So a place that symmetry doesn't fix is usually taken from those bands, and is only rough.", "Real 4f levels can lie within the gap, and absorb light below it.", "Coordinates of k are in the reciprocal axes of the conventional cell.", "The remaining notes are on the crystal's structure and ground state.", "Pr and Sm are calculated as trivalent, with their 4f electrons held in the core, so those moments and levels are left out. Their PAW files are pslibrary's, regenerated with an added f projector that was set by agreement with VASP.", "Sm's empty 4f level may really lie below the conduction band, and narrow the gap."], "structure": {"cell": {"a": 7.486, "b": 12.967, "c": 8.702, "beta": 106.67}, "sites": [["Cs", "2a", 0, 0, 0], ["Cs", "4g", 0, 0.3346, 0], ["Pr", "2d", 0, 0.5, 0.5], ["Sm", "4h", 0, 0.1668, 0.5], ["Se", "4i", 0.2251, 0, 0.6909], ["Se", "8j", 0.2332, 0.3307, 0.6915]], "relaxed_in": "r²SCAN+rVV10", "starting_structure": "a calculated one from the Alexandria database"}, "values": {"band_gap_eV": 2.56, "gap_type": "indirect", "valence_top_at": "Γ", "conduction_bottom_at": "zone-boundary point k = (0, 1, 0)", "least_direct_gap_eV": 2.95, "least_direct_gap_at": "near k = (0.5, 0.39, −0.5)"}, "ground_state": {"method": "r²SCAN+rVV10", "program": "our DFT code", "energy_above_hull_meV_per_atom": 2, "band_gap_eV": 2.08, "magnetic_order_without_4f_moments": "none"}, "run_times": {"this_property": ["Our DFT code, HSE06 single point with band energies (12 atoms, 3×3×3 k-mesh, bands at 7 k-points): 4.4 min on 16 vCPUs (Intel Xeon)."]}}